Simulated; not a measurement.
{"formula": "LaNi2In", "space_group": "Pmma", "property": "surface energy and work function", "of": {"face": "(0 0 1)", "termination": "In, with La at 0.46 Å beneath it as cut"}, "method": {"name": "r²SCAN on a slab", "program": "dft", "known_error": "In our r²SCAN tests, work functions were 0.2 eV too low on average and up to 0.7 (37 faces of 16 crystals), and five elements' mean surface energies within 21% of measurement; compounds' are untested."}, "notes": ["The surface stress is rough: in our test on one face of a metal, it went from 0.8 to 1.9 N/m with the mesh and the thickness.", "The cut breaks 18.5 La–In (3.48 Å) bonds per nm², for the two new faces together.", "The slab is bare and stoichiometric. A learned potential (PET-OMat) chose its cut and starting positions, from which r²SCAN relaxed it. A reconstruction may have been missed, and no other thickness was tried."], "structure": {"cell": {"a": 5.264, "b": 4.108, "c": 7.152}, "sites": [["La", "2e", 0.25, 0, 0.2716], ["Ni", "2b", 0, 0.5, 0], ["Ni", "2e", 0.25, 0, 0.8941], ["In", "2f", 0.25, 0.5, 0.6642]], "relaxed_in": "r²SCAN", "starting_structure": "a calculated one from the Materials Project", "slab": {"atoms": 16, "thickness_A": 14.3, "surface_cell": {"a": 4.11, "b": 5.26, "gamma": 90.0}}}, "values": {"surface_energy_J_per_m2": 0.66, "work_function_eV": 3.56, "tensile_surface_stress_averaged_over_directions_N_per_m": 0.5, "outer_atoms_move_out_from_slab_middle_A": {"In": -0.1}}, "ground_state": {"method": "r²SCAN", "program": "dft", "energy_above_hull_meV_per_atom": 4, "magnetic_order": "none"}, "run_times": {"this_property": ["The learned potential PET-OMat, first guess at the structure, which DFT may not use (8 atoms): 14 s on 4 vCPUs (AMD EPYC).", "The learned potential PET-OMat, screening and relaxations of candidate slabs, 3 runs (at most 112 atoms): from 56 s (1 face) to 2.5 min (13 faces) on 16 vCPUs, summing to 4.6 min.", "r²SCAN relaxation in a fixed cell (16 atoms, 63 k-points, cell with vacuum, 5 steps): 76 s on 4 vCPUs (Intel Xeon Platinum 8375C).", "r²SCAN single point, 2 runs: 55 s (16 atoms, 154 k-points, cell with vacuum) and 57 s (8 atoms, 1,540 k-points) on 4 vCPUs.", "r²SCAN relaxation in a fixed cell, 4 runs (cell with vacuum): from 53 s (24 atoms, 45 k-points, 5 steps) to 2.7 min (48 atoms, 25 k-points, 5 steps) on 16 vCPUs (AMD EPYC), summing to 6.0 min.", "r²SCAN single point, 8 runs: from 24 s (8 atoms, 1,456 k-points) to 2.6 min (48 atoms, 49 k-points, cell with vacuum) on 16 vCPUs (AMD EPYC), summing to 7.7 min.", "Together these used 5.1 vCPU-hours.", "These runs were for 5 cuts of its faces together."]}}